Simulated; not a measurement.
{"fragment": "SiH3CH3", "formula": "SiCH6", "covered_by": "CH2CHCH2*, 7 in the cell, or 6.3 a nm²", "face": "CoSi₂(111)", "about": "Part of a network of reactions for the thermal atomic layer deposition of CoSi2 on itself. The slab was cut from the crystal at rev-vdW-DF2's lattice (a = 5.349 Å), and is 10.7 Å thick, with its lowest 50% of atoms held and Si outermost. In rev-vdW-DF2 it had the lowest surface energy of 18 endings of 9 low-index faces that aren't polar, each in its smallest cell, at chemical potentials midway between those of the film's equilibria with its two neighbouring solids. In rev-vdW-DF2's tests of this slab with Cl, CO and an adatom, a finer k-mesh than the energies' moved an energy of adsorption by up to 0.02 eV (1.6%), a wider cell (where the site was the same) by 0.01 eV (1.2%), and more held layers by 0.09 eV (7.5%), where the percentages are of those energies' mean size.", "method": "Plane-wave PAW DFT in our DFT code. rev-vdW-DF2 made the structures and vibrations, from starts that learned potentials proposed, and r²SCAN+rVV10, optB88-vdW and RPBE are single points on those structures. optB88-vdW is close kin to rev-vdW-DF2, so their agreement shows little. RPBE has no dispersion, so it binds large fragments too weakly, to the slab and to each other. A star marks what is adsorbed. Energies are electronic, with no zero-point energy unless they say so. PET-MAD ran with D3 dispersion. The slab is Co36Si72, with its lowest 54 atoms held, in a cell of 1.12 nm² by 32.5 Å, with a dipole correction. Its k-mesh is 2×2 shifted for structures and 3×3 shifted for energies, which are extrapolated from a Gaussian smearing of 0.2 eV. Each energy had a search for lower electronic states. rev-vdW-DF2's also tested for a magnet, and the other methods have spin only where it found one. In a bond or a structure the slab's atoms are marked (s) and the layer's (l), and z is from the slab's highest atom under the layer alone. Atoms count as bonded within 1.22 times the sum of their covalent radii plus 0.1 Å, and hollows of different stacking aren't told apart. Wavenumbers are with the slab held still, so by the reduced mass the stretch of a bond to one of its atoms is too low, by up to about half where that atom is much the lighter. The layer is held still too, so the stretch of a heavy atom's bond to one of its light atoms can be several times too low. The layer's copies are spectators, and whatever the equation names is added to them. Every structure has that same count, which stay whole on the slab but are arranged anew, and its energy is taken against the layer alone, as its own search arranged it, which needn't be the lowest way. What is added can squeeze the spectators into the rest of a small cell, which can cost more than on a wide face at this coverage. Only a metal atom that is added, bare or in a complex, may bond to spectators, and not if one of its ligands is their like. Any other bond to one counts as another species, and so as another step. Whether such a layer would form, or last at a process's temperature, isn't tested here.", "the_layer_alone_in_rev-vdW-DF2": {"copies_by_their_bonds": {"C to 1 Si": 5, "C to 1 Co; C to 1 Si (×2)": 2}, "it_rebuilds_the_face": "It moves atoms of the slab by up to about 0.9 Å."}, "known_errors": ["Against 9 binding energies of H, O and small molecules on Ru, Rh and Ir, derived from measurements, the mean absolute error was 0.33 eV (29% of the mean size) in rev-vdW-DF2, 0.49 (43%) in r²SCAN+rVV10, 0.33 (29%) in optB88-vdW and 0.29 (25%) in RPBE. In rev-vdW-DF2, all of them were too strong. RPBE's error is mostly that of NH₃ and two alkanes, which it binds too weakly or not at all. In rev-vdW-DF2, 7 differences between them of over 0.2 eV (0.61 on average) were 25% off, and 100% had the right sign. So rev-vdW-DF2 missed our pass mark (0.2 eV and 25%, with differences under 50% off and 85% right in sign). Trends between faces are barely tested. No measured case had a halogen, a precursor or a large ligand, or was on Mo or a compound.", "That check is of clean faces. Among spectators only two values were checked, water's binding among O on Ru and CO's barrier to burning among O on Rh (with 0.44 of a layer, against the measured 0.5), and the mean absolute error was 0.18 eV (20% of the mean size) in rev-vdW-DF2, 0.33 (37%) in r²SCAN+rVV10, 0.18 (21%) in optB88-vdW and 0.27 (30%) in RPBE. These are too few for a pass.", "A lower arrangement may exist. A fragment that is no step's reactant has seldom had such a start.", "Of 161 random states and tops on covered faces, a search twice as long from another seed found one lower by over 0.1 eV for 29 (18%), by 1.12 eV at most, and only a higher one for 25. It found one for 1 of the 2 that had none.", "In 14 random cases with no spin in the narrower cells, VASP's r²SCAN+rVV10 gave the saddles' heights over their two ends within 0.008 eV of this program's on average (1.0% of their mean size), and 0.04 eV at worst."], "search": "The learned potential PET-MAD relaxed 112 starts, and then 64 changes to the lowest. The starts brought the free molecule down onto the layer or into a hole in it, or took its poses from the clean face, so a lower form may lie behind a barrier. Some were set aside, as two spectators came within bonding distance (20 starts); a spectator rose out of contact with the slab (8 starts); a spectator broke up (5 starts). Another learned potential relaxed the lowest again. DFT relaxed 6 of the proposed structures.", "reaction": "SiH3CH3(g) → SiH3CH3*", "its_energy_eV": {"covered": {"rev-vdW-DF2": -0.34, "r²SCAN+rVV10": -0.34, "optB88-vdW": -0.46, "RPBE": 0.14, "range": "0.60 eV, 187% of their mean size (0.12 eV without RPBE)", "signs": "differ, but only by RPBE's"}, "clean": {"rev-vdW-DF2": -0.28, "r²SCAN+rVV10": -0.28, "optB88-vdW": -0.35, "RPBE": 0.14}}, "rise_from_the_clean_face_eV": {"rev-vdW-DF2": -0.06, "r²SCAN+rVV10": -0.06, "optB88-vdW": -0.11, "RPBE": 0.0, "range": "0.11 eV, of values near zero (0.05 eV without RPBE)", "signs": "too near zero to tell"}, "in_rev-vdW-DF2": {"bonded": "it lies clear of the slab", "bonded_on_the_clean_face": "no bond to the slab", "bonds_to_the_slab_Å": "none, and the nearest contact is 4.66 Å", "own_bonds_Å": {"C1–H2": 1.1, "C1–H3": 1.1, "C1–H4": 1.1, "C1–Si5": 1.88, "Si5–H6": 1.49, "Si5–H7": 1.5, "Si5–H8": 1.49}, "bader_charge_e": 0.0, "bader_charges_e": {"C1": -0.72, "H2": 0.02, "H3": 0.01, "H4": 0.01, "Si5": 2.66, "H6": -0.66, "H7": -0.67, "H8": -0.66}, "work_function_eV": {"the_layer_alone": 4.17, "with_it": 4.18}, "wavenumbers_cm-1": "36 40 60 64 76 111 214 503 509 686 857 859 909 923 934 1239 1410 1417 2140 2154 2178 2944 3020 3027", "to_the_nearest_spectators_Å": ["H2–H(l) 2.33", "H8–H(l) 2.35", "H2–C(l) 3.04"], "structure_Å": "C1 0.00 0.00 5.70; H2 0.91 0.44 5.26; H3 -0.87 0.40 5.16; H4 -0.06 0.33 6.75; Si5 0.06 -1.87 5.57; H6 1.31 -2.41 6.20; H7 -1.11 -2.49 6.27; H8 0.03 -2.31 4.15; H(l) 0.89 1.62 3.25; H(l) 1.23 -2.78 2.18; C(l) 3.60 -0.26 4.02"}, "notes_on_the_results": {"doubts": ["SiH3CH3*, with the layer, moves an atom of the slab by about 0.93 Å, so it doesn't simply lie on the face as that was cut."]}, "run_times": ["a search for a fragment's layers with the learned potential PET-MAD (196 atoms): 9,457 s on 16 vCPUs (AMD EPYC).", "anneals by molecular dynamics, and relaxations with a learned potential, and not DFT (164 atoms): 122 s on one shared H100.", "relaxations with a learned potential, and not DFT, 2 runs (164 to 172 atoms): 1 to 2 s each on one shared H100.", "rev-vdW-DF2 relaxation of a slab in our DFT code, 10 runs (164 to 172 atoms): 166 to 998 s each on 16 vCPUs (AMD EPYC, Intel Xeon).", "rev-vdW-DF2 single point on a slab in our DFT code, with a search for lower electronic states, 4 runs (164 to 172 atoms): 71 to 800 s each on 16 vCPUs (AMD EPYC, Intel Xeon).", "a search for a fragment's poses with the learned potential PET-MAD (116 atoms): 363 s on 16 vCPUs (AMD EPYC).", "a search for a fragment's poses among spectators with the learned potential PET-MAD (172 atoms): 2,251 s on 16 vCPUs (AMD EPYC).", "r²SCAN+rVV10 single point on a slab in our DFT code, with a search for lower electronic states, 2 runs (164 to 172 atoms): 331 to 636 s each on 16 vCPUs (AMD EPYC, Intel Xeon).", "optB88-vdW single point on a slab in our DFT code, with a search for lower electronic states, 2 runs (164 to 172 atoms): 139 to 249 s each on 16 vCPUs (AMD EPYC, Intel Xeon).", "RPBE single point on a slab in our DFT code, with a search for lower electronic states, 2 runs (164 to 172 atoms): 95 to 313 s each on 16 vCPUs (Intel Xeon).", "rev-vdW-DF2 force constants of an adsorbate by finite differences in our DFT code, 2 runs (172 atoms): 511 to 659 s each on 16 vCPUs (AMD EPYC, Intel Xeon)."]}